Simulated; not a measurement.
{"formula": "Rb4Tb3BiS8", "space_group": "R-3m", "property": "relaxed structure and formation energy", "method": {"name": "r²SCAN+rVV10", "program": "our DFT code"}, "notes": ["A learned potential took the relaxation's first steps, and DFT finished it. No distortion of lower symmetry was looked for, except any that an order of spins or orbitals brings, so the crystal may be unstable against one.", "The values with spin–orbit coupling rest on a further run, with no atom moved. All the others leave it out. In our tests on four compounds of Pb, formation energies lay 0.12 eV per atom below measured enthalpies on average without the coupling, and 0.03 below with it.", "The hull is built from a list of measured and predicted phases of these elements, in the same method. Most of those were relaxed by a learned potential and then loosely by DFT, which in a few left the potential's cell as it was.", "A label such as Rb1 counts that element's sites, in the structure's order.", "The formation energy is relative to bcc Rb, hcp Tb (taken without spin, though weak 5d moments would lower that metal by about 20 meV per atom in r²SCAN with 4f frozen), rhombohedral Bi and orthorhombic S₈.", "Our list of phases has no other structure of this formula, so none was compared.", "Tb is calculated as trivalent, with its 4f electrons held in the core, so their moment and levels are left out. Its PAW file is pslibrary's, regenerated with an added f projector that was set by agreement with VASP.", "Holding 4f in the core leaves false steps in formation energy from one lanthanide to the next. The energy above the hull mostly cancels these steps. A frozen 4f shell overstates the lanthanides' contraction. In our r²SCAN tests against measured cells, insulators' volumes were typically 2% too large with Pr or Nd and 1 to 2% too small with Dy to Tm, against 0.5% too large with Y, La or Lu.", "The gap in r²SCAN+rVV10 is usually too narrow, but the 4f levels that are left out, above all Pr's and Tb's, can really lie inside a wide gap, and make the real one narrower still.", "With spin–orbit coupling a gap in r²SCAN+rVV10 is usually too narrow, so it needn't be nearer the real one than the gap without.", "Its values with spin–orbit coupling are our DFT code's without it, plus the changes that VASP finds in r²SCAN, since our DFT code can't add it with our PAW files that hold 4f electrons in the core."], "caution": "Some of these results are doubtful; see the notes after them.", "structure": {"cell": {"a": 8.166, "c": 22.824}, "sites": [["Rb", "3a", 0, 0, 0], ["Rb", "9e", 0.5, 0, 0], ["Tb", "9d", 0.5, 0, 0.5], ["Bi", "3b", 0, 0, 0.5], ["S", "6c", 0, 0, 0.2314], ["S", "18h", 0.1636, 0.8364, 0.101]], "relaxed_in": "r²SCAN+rVV10", "before_relaxation": {"source": "a calculated one from the Alexandria database", "space_group": "R-3m", "cell": {"a": 8.257, "c": 23.056}, "sites": [["Rb", "3a", 0, 0, 0], ["Rb", "9e", 0.5, 0, 0], ["Tb", "9d", 0.5, 0, 0.5], ["Bi", "3b", 0, 0, 0.5], ["S", "6c", 0, 0, 0.2306], ["S", "18h", 0.1634, 0.8366, 0.1017]]}}, "values": {"formation_energy_eV_per_atom": -1.869, "energy_above_hull_meV_per_atom": 1, "band_gap_eV": 2.63, "density_g_per_cm3": 4.85, "volume_Å3_per_atom": 27.46, "magnetic_order_without_4f_moments": "none", "formation_energy_with_spin_orbit_eV_per_atom": -1.847, "band_gap_with_spin_orbit_eV": 2.48, "dimensions_of_bonding": 3, "is_polar": false, "nearest_neighbours_Å": {"Tb–S": 2.77, "Bi–S": 2.83, "Rb–S": 3.27}, "neighbours": {"Rb1": "6 S at 3.27 Å [RbS₆ octahedron, angles 76 to 104°]", "Rb2": "6 S at 3.31 Å [RbS₆ octahedron, angles 76 to 104°]", "Tb": "6 S (4 at 2.77 and 2 at 2.78 Å) [TbS₆ octahedron, angles 85 to 95°]", "Bi": "6 S at 2.83 Å [BiS₆ octahedron, angles 85 to 95°]", "S1": "3 Tb at 2.78 Å and 3 Rb at 3.31 Å", "S2": "2 Tb at 2.77 Å, 1 Bi at 2.83 Å and 3 Rb (1 at 3.27 and 2 at 3.31 Å)"}, "lowest_mixture_of_other_formulas": [{"formula": "Rb3Tb2BiS6", "space_group": "C2/m", "share_of_atoms": 0.75, "formation_energy_eV_per_atom": -1.768, "structure_is_from": "Alexandria"}, {"formula": "RbTbS2", "space_group": "R-3m", "share_of_atoms": 0.25, "formation_energy_eV_per_atom": -2.179, "structure_is_from": "the Materials Project"}], "energy_above_that_mixture_meV_per_atom": 1}, "notes_on_the_results": {"notes": ["Through its 6 S, Tb shares edges with 4 Tb and 2 Bi. Through its 6 S, Bi shares edges with 6 Tb. That count leaves out Rb.", "No moments survive from a start with parallel spins.", "Whether the band gap is direct is left open, since the calculated cell is nearly 4 copies of a smaller one, whose bands it folds together.", "In VASP's r²SCAN, the gap with spin–orbit coupling is 2.55 eV, against 2.69 eV without it. Its band edges weren't searched for again with spin–orbit coupling, so its gap with that may be too wide."], "on_the_method": {"known_error": "On compounds with a large volume per atom in our tests, it missed measured formation enthalpies by 0.06 eV per atom and volumes by 1.7% on average. Its competing phases and elements may have used any of our builds. Put on one zero, their energies agreed within 0.13 meV per atom in nine of ten, but about one magnetic run in fifty ended in another state."}}, "run_times": {"relaxation_and_ground_state": ["The learned potential PET-OMat, first guess at the structure, which DFT may not use (16 atoms): 7 s on 4 vCPUs (AMD EPYC).", "Our DFT code, r²SCAN+rVV10 single point, 2 runs (16 atoms): 20 s (108 k-points) and 34 s (25 k-points, spin-polarised) on 4 vCPUs (Intel Xeon).", "Our DFT code, r²SCAN+rVV10 relaxation (16 atoms, 25 k-points, 4 steps): 15 s on 16 vCPUs (Intel Xeon).", "Our DFT code, r²SCAN+rVV10 single point with band energies, 2 runs (16 atoms, 25 k-points): 8 s (bands at 35 k-points) and 12 s (bands at 36 k-points) on 16 vCPUs (Intel Xeon)."]}}